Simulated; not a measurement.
{"formula": "Sr4Pd3Zn", "space_group": "Pmm2", "property": "optical response and colour of a metal", "method": {"name": "r²SCAN", "program": "dft", "known_error": "In our tests on 21 metals, its reflectance near 633 nm missed the measured one by 4 percentage points in the median, but by 19 to 28 in copper, TiN and AuAl₂, and in an earlier test by 38 in VN."}, "notes": ["The spectrum is that of independent particles, without local fields or spin–orbit coupling. The free electrons' damping isn't calculated, but taken as 0.1 eV. The transitions between bands are smeared by 0.1 eV, and their lifetimes, which would smooth peaks and dips, are left out.", "A reflectance is a flat surface's at normal incidence, and the colour is that of its mirror reflection in daylight. They and ε are means over polarisations. The film is free-standing and has that mean ε, and the sunlight is AM1.5G. The sphere is far smaller than the wavelength, and a value for a range is a mean over photon energy. The dip is the lowest clear local minimum from 390 to 750 nm, and its place is only rough.", "The lowest plasmon is taken as the first energy at which ε₁ rises through zero with an ε₂ under 2, or under 5 if that zero is sharp. The strongest peak of energy loss can lie far higher."], "values": {"unscreened_plasma_energy_of_free_electrons_eV": 3.17, "least_unscreened_plasma_energy_over_polarisations_eV": 2.46, "polarisation_of_plasmon_and_onset": "along b", "lowest_plasmon_eV": 6.56, "interband_onset_eV": null, "reflectance_percent": {"450 nm": 42, "550 nm": 50, "633 nm": 53, "650 nm": 53}, "permittivity_at_633_nm": {"ε1": -4.1, "ε2": 12}, "dip_in_reflectance": {"wavelength_nm": 410, "reflectance_percent": 40}, "interband_ε2": {"0.5 eV": 51, "0.75 eV": 30, "1 eV": 18, "1.25 eV": 15, "1.5 eV": 14, "2 eV": 11, "3 eV": 7.0, "5 eV": 2.9}, "plasmonic_quality_−ε1/ε2_at_633_nm": 0.34, "colour_CIELAB": {"L*": 76, "a*": -1, "b*": 8, "C*": 8}, "sunlight_absorbed_by_an_opaque_piece_percent": 46, "daylight_through_a_10_nm_film_percent": 41, "width_of_hyperbolic_range_eV": 0.0, "absorption_of_a_small_sphere_in_water_um2_per_um3": {"400 to 700 nm": 28, "700 to 1350 nm": 8.7}, "mean_interband_ε2_from_800_to_2500_nm": 23}, "structure": {"cell": {"a": 4.344, "b": 4.513, "c": 11.562}, "sites": [["Sr", "1a", 0, 0, 0], ["Sr", "1b", 0, 0.5, 0.2945], ["Sr", "1c", 0.5, 0, 0.5097], ["Sr", "1d", 0.5, 0.5, 0.7736], ["Pd", "1a", 0, 0, 0.7157], ["Pd", "1b", 0, 0.5, 0.5707], ["Pd", "1c", 0.5, 0, 0.1977], ["Zn", "1d", 0.5, 0.5, 0.0903]], "relaxed_in": "r²SCAN", "starting_structure": "a calculated one from the Alexandria database"}, "ground_state": {"method": "r²SCAN", "program": "dft", "energy_above_hull_meV_per_atom": 21, "magnetic_order": "none"}, "notes_on_the_results": {"notes": ["The free electrons' plasma energy is 3.17 eV (3.0 along a, 3.9 along b and 2.5 along c). The plasmon is given for light polarised along b, where the crystal conducts best. With the transitions between bands, the lowest plasmon lies at 6.56 eV, where that polarisation's ε₁ rises through zero and ε₂, with the free electrons' part, is 1.3. By axis, the lowest plasmons are: 6.83 eV (a zero at 1.51 eV is too damped) along a, 6.56 eV along b and 6.98 eV (a zero at 0.33 eV is too damped) along c.", "For light polarised along b, the ε₂ of the transitions between bands is already over 1 at 0.3 eV, the lowest energy that is looked at, so no onset is given. A clear window, in which it stays under 1 just above the plasmon, is looked for only where the plasmon lies under 5 eV.", "At 633 nm, by axis, ε is −0.06 + 11i along a, −9.3 + 13i along b and −2.9 + 13i along c. Depending on the polarisation, it reflects 43% along a, 64% along b and 51% along c, a contrast of 21 points.", "Between 0.5 and 5 eV, a small sphere of it in water absorbs with its most prominent peak at 4.92 eV, where its cross-section for each volume is 126 μm² per μm³ and ε is −1.7 + 2.1i for the polarisation that absorbs most. The sphere's plasmon needs ε₁ near −3.5 and a small ε₂.", "From 1.15 eV to 1.72 eV, ε₁ is negative for one polarisation and positive for another, and that is the widest of several such stretches. But to count as hyperbolic it has to be larger in size than ε₂ in both, and no such range is 0.05 eV wide. Within that stretch it comes nearest at 1.32 eV, where ε is −3.7 + 13i along a, −13 + 17i along b and 4.1 + 16i along c."]}, "run_times": {"this_property": ["r²SCAN single point with independent-particle optics (8 atoms, 288 k-points, 144-point k-mesh for the optics, 151 bands, k·p interpolation between the k-points): 2.2 min on 4 vCPUs (AMD EPYC)."]}}